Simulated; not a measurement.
{"formula": "Mn6Ge2CN", "space_group": "P-4m2", "property": "magnetocrystalline anisotropy and orbital moments", "method": {"name": "r²SCAN with spin–orbit coupling, in the projected form, by second variation, summed by tetrahedra, without the spins' canting", "program": "dft", "known_error": "On 20 ferromagnetic metals in our tests, given their measured structures and orders, it had the measured easy direction for 16 and the anisotropy constant within a factor of two for 10, but another order can reverse its sign. r²SCAN has no unique form for spins that can tilt. On 60 random magnets with small cells, in the DFT code but with smearing, older PAW data and coarser k-meshes, the spin–orbit part in its multicollinear form, which we trust less, differed from the projected form's by a median of 21%, and had the other sign for 6."}, "notes": ["The remaining notes are on the crystal's structure and ground state.", "A non-collinear magnetic order, of which none was calculated, may be lower.", "r²SCAN can give a metal moments that are too large, or that the real one lacks, and can choose the wrong order.", "r²SCAN's large moments on Mn made several metals' volumes over 5% too large in our tests."], "caution": "The crystal's structure or ground state is in some doubt; see the notes after the results.", "values": {"anisotropy_constant_MJ_per_m3": 0.14, "anisotropy_energy_meV_per_magnetic_atom": 0.019, "easy_axis": "c", "direction_is_clear_of_the_k_point_error": true, "orbital_moments_μB": {"spins along c": {"Mn3": 0.006, "Mn2": 0.007, "Mn1": 0.019}, "spins along a": {"Mn3": 0.014, "Mn2": 0.012, "Mn1": 0.004}}}, "structure": {"cell": {"a": 4.042, "c": 7.865}, "sites": [["Mn", "2e", 0, 0, 0.2497], ["Mn", "2g", 0, 0.5, 0.0179], ["Mn", "2g", 0, 0.5, 0.4826], ["Ge", "2f", 0.5, 0.5, 0.2468], ["C", "1a", 0, 0, 0], ["N", "1d", 0, 0, 0.5]], "relaxed_in": "r²SCAN", "starting_structure": "a calculated one from the Alexandria database"}, "ground_state": {"method": "r²SCAN", "program": "dft", "energy_above_hull_meV_per_atom": 11, "magnetic_order": "antiferromagnetic"}, "notes_on_the_results": {"notes": ["In the calculated order, spins are opposed in all of the Mn1–Mn2 pairs at 2.72 Å and in all of the Mn1–Mn3 pairs at 2.73 Å. An element's sites are numbered as they come in the structure. The real crystal's pattern can be another.", "Spin–orbit coupling is added to the collinear state by second variation. In r²SCAN the spin moments within atomic spheres are Mn3 ±3.28, Mn2 ±3.11, Mn1 ±3.08 μB.", "The easy axis is c. Spins at right angles to it, along a, cost 0.0190 meV per magnetic atom more, so K = 0.142 MJ/m³, to within about 0.032 from the k-points and how they are summed.", "In meV per magnetic atom, the energy along a less that along c is made of −0.0091 from spin–orbit coupling in second variation with smearing, −0.0020 from removing the smearing and +0.0300 from the dipolar fields between the atoms (without a sample's shape). Half the change in each element's spin–orbit energy is Mn −0.0164, Ge +0.0068, C +0.0001, N +0.0000. That splits what two elements cause together equally between them, and would add up to the first part if second order were exact.", "Orbital moments are means over a site's atoms, projected on orthogonalised (Löwdin) atomic orbitals, in second variation, and positive where parallel to the atom's spin.", "The dipolar part is summed over the spin density of the run without spin–orbit coupling. It leaves out each atom's field on itself, taking an atom to be all the points that lie nearest to it. With touching spheres as the atoms, it would be +0.0268 meV per magnetic atom, in place of +0.0300.", "In its projected form, r²SCAN sees the spin density only along the direction that is being tested, so a tilt of the spins away from that direction has no exchange field. Symmetry lets the spins cant when they lie along some of these directions. The projected form leaves out the energy of that canting, which can exceed the whole anisotropy, and reverse its sign.", "The finest k-mesh has 3,240 points. The directions' energies are summed on it by tetrahedra, which have no smearing but converge more slowly with the k-mesh. The density, the spin and orbital moments and the elements' shares have a Gaussian smearing of 0.1 eV. The PAW data and the cutoff, of 561 eV, are the defaults of the DFT code.", "The anisotropy is for 0 K, and includes the dipolar energy. We haven't tested the orbital moments against measurements. The anisotropy belongs to the distorted crystal, and can be quite different in space group P4/mmm, with which the relaxation began.", "The remaining notes are on the crystal's structure and ground state.", "The crystal's relaxation began in space group P4/mmm with 10 atoms in the primitive cell, and didn't keep that symmetry.", "Against the structure on which the magnetic orders were first compared, the lowest one's relaxation strains the crystal by up to 2.8% and shifts atoms by up to 0.14 Å."]}, "run_times": {"this_property": ["r²SCAN single point (10 atoms, 405 k-points, spin-polarised): 87 s on 4 vCPUs (Intel Xeon).", "NumPy and SciPy, dipolar sum over the spin density: 11 s on 4 vCPUs (Intel Xeon).", "r²SCAN single point with force-theorem magnetic anisotropy, continued from the converged state (10 atoms, 405 k-points, 3,240-point k-mesh for the non-self-consistent bands, spin-polarised): 18 min on 4 vCPUs (Intel Xeon).", "Together these used 77 vCPU-minutes."]}}